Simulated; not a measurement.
{"formula": "ZnCr2O4", "space_group": "Fd-3m", "property": "lattice thermal conductivity", "of": {"temperature_K": 600}, "method": {"name": "the phonons' Boltzmann equation with three-phonon, four-phonon and isotope scattering but none by spins, and wave-like tunnelling between branches, on forces from r²SCAN+U", "program": "The DFT code, phono3py 4.13 and FourPhonon 1.3, with our own scripts for the force constants", "known_error": "In our test of r²SCAN near 300 K on 44 crystals that are bonded in three dimensions, it lay typically 13% above single crystals' measured values and 50% above polycrystals', and one in ten was off by a factor of 2. None of those was a metal or a magnet, or held hydrogen."}, "notes": ["The crystal is taken as perfectly ordered, and any mixing of its elements on one kind of site, as in a solid solution, would usually lower the conductivity, and greatly if their masses differ widely.", "The conductivity is a mean over directions, for the perfect lattice as it is at 0 K, whether or not that survives to this temperature.", "The force constants were fitted to the forces in 22 randomly displaced supercells, with Born charges found by perturbation theory with PBEsol+U, on the crystal as relaxed in that, with a U of 2.8 eV on Cr.", "The strongest bonds set the cubic forces' share, which says little of a loosely held atom.", "The carriers' medians are weighted by the heat that each mode carries, and that of the free path needn't be the product of the other two. These medians follow whichever modes still carry the heat, so more scattering can raise them.", "Branches are counted from the lowest at each wavevector.", "The phonons' mesh has 729 wavevectors, and a listed mode's share of the heat is that of all its equivalent wavevectors together. The modes nearest Γ also stand for the longer waves that the mesh misses, so their shares, and those of the lowest frequencies, depend on the mesh.", "Tunnelling between branches is in the conductivity, and is left out of the shares of the heat and of the medians.", "The grains' walls are taken to scatter every phonon.", "The heat capacity and the diffusivity too are the vibrations' alone.", "Wavevectors q are in the reciprocal axes of the conventional cell.", "The remaining notes are on the crystal's structure and ground state.", "In our tests on oxides, the gap in r²SCAN with a U missed measured ones by 0.5 eV on average, and was about as often too wide as too narrow.", "r²SCAN+U can choose the wrong magnetic order, or give one to a crystal that really has none."], "caution": "The crystal's structure or ground state is in some doubt; see the notes after the results.", "structure": {"origin_choice": 2, "cell": {"a": 8.33}, "sites": [["Zn", "8a", 0.125, 0.125, 0.125], ["Cr", "16d", 0.5, 0.5, 0.5], ["O", "32e", 0.2612, 0.2612, 0.2612]], "relaxed_in": "r²SCAN+U (U = 1 eV on Cr)", "starting_structure": "a measured one from the Crystallography Open Database"}, "values": {"conductivity_W_per_m_K": 20, "isotopically_pure_conductivity_W_per_m_K": 20, "conductivity_in_100_nm_grains_W_per_m_K": 10, "frequency_below_which_heat_is_carried_in_100_nm_grains_cm-1": {"50%": 112, "90%": 274}, "percent_of_heat_by_the_lowest_three_branches_in_100_nm_grains": 65, "lattice_thermal_diffusivity_mm2_per_s": 5.3, "isochoric_heat_capacity_MJ_per_m3_K": 3.67, "heat_carriers": {"median_free_path_nm": 91, "median_speed_km_per_s": 3.7, "median_lifetime_ps": 21, "percent_of_heat_capacity_that_carries_half_the_heat": 0.72}, "frequency_below_which_heat_is_carried_cm-1": {"50%": 77, "90%": 237}, "percent_of_heat_by_frequency_cm-1": {"0 to 50": 19, "50 to 100": 43, "100 to 150": 18, "150 to 200": 3, "200 to 250": 8, "250 to 300": 5, "over 300": 4}, "percent_of_heat_by_branch": {"1": 27, "2": 33, "3": 21, "4": 1, "5": 0, "6": 0, "7 to 42": 18}, "modes_that_carry_the_most_heat": [{"branch": 3, "at": "q = (1/9, 1/9, 1/9)", "equivalent_wavevectors": 8, "frequency_cm-1": 60, "speed_km_per_s": 7.6, "lifetime_ps": 42, "percent_of_heat": 7.4}, {"branch": 2, "at": "q = (2/9, 2/9, 0)", "equivalent_wavevectors": 12, "frequency_cm-1": 52, "speed_km_per_s": 4.1, "lifetime_ps": 83, "percent_of_heat": 4.8}, {"branch": 2, "at": "q = (2/9, 0, 0)", "equivalent_wavevectors": 6, "frequency_cm-1": 37, "speed_km_per_s": 4.0, "lifetime_ps": 130, "percent_of_heat": 4.5}, {"branch": 1, "at": "q = (2/9, 0, 0)", "equivalent_wavevectors": 6, "frequency_cm-1": 37, "speed_km_per_s": 4.0, "lifetime_ps": 130, "percent_of_heat": 4.5}, {"branch": 1, "at": "q = (1/9, 1/9, 1/9)", "equivalent_wavevectors": 8, "frequency_cm-1": 28, "speed_km_per_s": 3.6, "lifetime_ps": 110, "percent_of_heat": 4.2}, {"branch": 2, "at": "q = (1/9, 1/9, 1/9)", "equivalent_wavevectors": 8, "frequency_cm-1": 28, "speed_km_per_s": 3.6, "lifetime_ps": 110, "percent_of_heat": 4.2}, {"branch": 2, "at": "q = (1/3, 1/9, 1/9)", "equivalent_wavevectors": 24, "frequency_cm-1": 58, "speed_km_per_s": 3.8, "lifetime_ps": 44, "percent_of_heat": 4.0}, {"branch": 3, "at": "q = (1/3, 1/9, 1/9)", "equivalent_wavevectors": 24, "frequency_cm-1": 108, "speed_km_per_s": 6.9, "lifetime_ps": 10, "percent_of_heat": 3.2}], "heat_capacity_weighted_anharmonic_linewidth_percent_of_frequency": 1.3, "cubic_forces_at_classical_thermal_displacements_percent_of_harmonic": 21, "four_phonon_percent_of_heat_carrying_phonons_scattering": 10, "tunnelling_percent_of_conductivity": 3}, "ground_state": {"method": "r²SCAN+U", "program": "dft", "energy_above_hull_meV_per_atom": 0, "magnetic_order": "antiferromagnetic"}, "notes_on_the_results": {"notes": ["The forces are those of the antiferromagnetic state that was calculated, at 0 K. Its spins then have less symmetry than the crystal, so the fit averages the force constants over their domains, and misses the harmonic forces by 5.0%. Heat that the spins carry is left out, and so is their scattering of phonons. That scattering would lower the lattice's part, above all where the spins are disordered. In our test at 300 K, MnF₂, MnO and MnTe, and NiO and Fe₂O₃ with a U, came out at 0.7 to 1.4 times their measured conductivities, but Cr₂O₃ at 3.4 times.", "The conductivity would be 11% higher without four-phonon scattering, and unchanged in the relaxation-time approximation.", "Our own correction for the longest sound waves, which phono3py's mesh samples poorly, gives 14% of the conductivity.", "Tunnelling isn't calculated again for the mean values without four-phonon scattering, with one isotope of each element and in grains, but is held at 0.54 W/(m K).", "By the fitted force constants, the lowest optical mode at Γ is 180 cm⁻¹, with 56% of its kinetic energy on Zn, 30% on Cr and 14% on O; and the lowest mode of the waves that double the cell, at L, is 108 cm⁻¹, moving the atoms mostly across the wavevector, with 45% of its kinetic energy on Cr, 30% on Zn and 25% on O.", "A separate calculation of its harmonic spectrum, by frozen waves, found no imaginary mode at its own wavevectors.", "The remaining notes are on the crystal's structure and ground state.", "In its magnetic order, a distortion strains the crystal by up to 0.3%, which is averaged out in the structure that is given."]}, "run_times": {"this_property": ["Drawing of randomly displaced supercells: 1 s on 4 vCPUs (AMD EPYC).", "r²SCAN+U single point, 26 runs (spin-polarised): from 19 s (112 atoms, 2 k-points) to 1.9 min (140 atoms, 6 k-points) on 16 vCPUs (AMD EPYC), summing to 22 min.", "PBEsol+U single point, 2 runs (28 atoms, spin-polarised): 18 s (36 k-points) and 33 s (150 k-points) on 4 vCPUs (AMD EPYC).", "PBEsol+U relaxation (28 atoms, 36 k-points, spin-polarised, 5 steps): 13 s on 16 vCPUs (AMD EPYC).", "PBEsol+U single point with band energies, 3 runs (28 atoms, 150 k-points, spin-polarised): from 20 s (bands at 19 k-points) to 38 s (bands at 65 k-points) on 16 vCPUs (AMD EPYC), summing to 86 s.", "PBEsol+U DFPT permittivity and Born charges with their ground state (28 atoms, 64 k-points, spin-polarised): 6.3 min on 16 vCPUs (AMD EPYC).", "phono3py and FourPhonon, phonon Boltzmann transport with three-phonon scattering and randomly sampled four-phonon processes, after a fit of force constants to given forces (14 atoms, 729 three-phonon q-points): 1.8 min on 16 vCPUs (AMD EPYC).", "Together these used 8.5 vCPU-hours."]}}